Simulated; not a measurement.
{"formula": "Ba3ScTe5", "space_group": "P6_3/mcm", "property": "Bader charges", "method": {"name": "r²SCAN+rVV10, with Bader's analysis of the density", "program": "our DFT code", "known_error": "In our tests on over 100 crystals, our DFT code's and VASP's mean charges of an element differed by 0.01 e in the median, and by about 0.3 e at most, in perchlorates, where our DFT code's match a calculation with all the electrons."}, "notes": ["Sites are numbered by element in the order of the structure's list, and are given only where an element's atoms differ by 0.05 e or more.", "A Bader charge is not an oxidation state: in a salt it's usually smaller, and in an alloy it also counts how the atoms share the space.", "Our own script averages the atoms' charges, and gives any maximum of the density on a bond between two like atoms of a non-metal or metalloid to those atoms.", "Electrons between the atoms, as in an electride, count as an atom's unless the density has a maximum there.", "The values leave out spin–orbit coupling."], "structure": {"cell": {"a": 10.137, "c": 6.92}, "sites": [["Ba", "6g", 0.388, 0, 0.25], ["Sc", "2b", 0, 0, 0], ["Te", "4d", "1/3", "2/3", 0], ["Te", "6g", 0.7637, 0, 0.25]], "relaxed_in": "r²SCAN+rVV10", "starting_structure": "a calculated one from the Open Quantum Materials Database"}, "values": {"mean_charges_e": {"Ba": 1.38, "Sc": 1.68, "Te": -1.17}, "charges_of_unlike_sites_e": {"Te1": -1.01, "Te2": -1.27}, "mean_basin_volumes_Å3": {"Ba": 27.7, "Sc": 11.8, "Te": 42.6}}, "ground_state": {"method": "r²SCAN+rVV10", "program": "our DFT code", "energy_above_hull_meV_per_atom": 0, "magnetic_order": "none"}, "run_times": {"this_property": ["Our DFT code, r²SCAN+rVV10 single point with Bader charges (18 atoms, 175 k-points): 21 s on 16 vCPUs (AMD EPYC)."]}}